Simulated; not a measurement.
{"formula": "MnO(SO4)", "space_group": "C2/c", "property": "orbital make-up of the electronic states", "method": {"name": "r²SCAN+U (U = 1.7 eV on Mn), with Löwdin's projections of the states", "program": "our DFT code", "known_error": "In our tests on eleven compounds of Cr to Ni, VASP's U, which acts on other orbitals than our DFT code's, gave the d states 1 to 9 points more of the valence edge, in one made the lowest empty state another band's, and moved the d states' centre up by up to 0.4 eV and the anion's p down by up to 0.6 in the five where those were compared, while another choice of orbitals often changes a share by 10 to 60% of itself."}, "notes": ["Our DFT code projects the states on free atoms' orbitals, made orthogonal by Löwdin's method, and our own script averages over energy, so counts and shares are approximate.", "A shell's centre is the mean energy of the middle 80% of its filled states, over all its element's atoms, and its marks are the means around their 10% and 90% points. Its count includes its share of the bonds, so a formally empty shell has one too.", "What a shell has below the lowest energy that is counted, as in the 2s bands of N, O and F, is left out, so its count can be short.", "Energies are from the valence-band top, and states are counted down to −12 eV. A shell may have gaps between its marks, so its centre is a mean and needn't be a level. Weight in a distant band can pull a mark far out, and the centre too.", "The U lowers the filled states of the shell that it acts on and raises the empty ones, so these figures depend on its size.", "The shares of the highest filled and the lowest empty state are means over any states that are degenerate with them. Those within 0.3 eV can differ, since a flatter band nearby can outweigh that state.", "The rest of the states lies in shells that aren't named, such as most elements' outer s, or in no orbital, as between the atoms. Most metals' empty p shells aren't projected on, so their neighbours' counts and shares take in part of that weight.", "The remaining notes are on the crystal's structure and ground state.", "In our tests on oxides, the gap in r²SCAN with a U missed measured ones by 0.5 eV on average, and was about as often too wide as too narrow.", "r²SCAN+U can choose the wrong magnetic order, or give one to a crystal that really has none."], "structure": {"cell": {"a": 6.458, "b": 7.875, "c": 6.728, "beta": 115.14}, "sites": [["Mn", "4a", 0, 0, 0], ["S", "4e", 0, 0.3281, 0.25], ["O", "4e", 0, 0.9254, 0.25], ["O", "8f", 0.0991, 0.2229, 0.1295], ["O", "8f", 0.1797, 0.4382, 0.4079]], "relaxed_in": "r²SCAN+U (U = 1.7 eV on Mn)", "starting_structure": "a calculated one from the Alexandria database"}, "values": {"filled_shells": {"Mn 3d": {"electrons_per_atom": 4.8, "centre_eV": -4.28, "lower_mark_eV": -6.8, "upper_mark_eV": -1.2}, "S 3p": {"electrons_per_atom": 1.2, "centre_eV": -7.74, "lower_mark_eV": -8.7, "upper_mark_eV": -4.2}, "O 2p": {"electrons_per_atom": 4.8, "centre_eV": -4.01, "lower_mark_eV": -8.4, "upper_mark_eV": -1.1}}, "shares_within_0.3_eV_of_the_valence_band_top_percent": {"O 2p": 82, "Mn 3d": 16, "the rest": 2}, "shares_within_0.3_eV_of_the_conduction_band_bottom_percent": {"Mn 3d": 62, "O 2p": 28, "S 3p": 2, "the rest": 8}, "shares_of_the_highest_filled_state_percent": {"O 2p": 83, "Mn 3d": 15, "the rest": 2}, "shares_of_the_lowest_empty_state_percent": {"Mn 3d": 66, "O 2p": 24, "S 3p": 2, "the rest": 9}}, "ground_state": {"method": "r²SCAN+U", "program": "our DFT code", "energy_above_hull_meV_per_atom": 105, "magnetic_order": "antiferromagnetic"}, "notes_on_the_results": {"notes": ["The remaining notes are on the crystal's structure and ground state.", "Another structure of this formula, one from the Materials Project in space group P-1, lies 10 meV per atom below the crystal."]}, "run_times": {"this_property": ["Our DFT code, r²SCAN+U single point with density of states (28 atoms, 100 k-points, 630-point k-mesh for the density of states, spin-polarised): 72 s on 16 vCPUs (AMD EPYC)."]}}